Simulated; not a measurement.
{"material": "amorphous Si₉₅Y₅ oxynitride with 91% N", "family": "silicate glasses and oxynitrides", "design": {"base": "Si", "second": "Y", "second_percent": 5, "third": null, "third_percent": 0, "fourth": null, "fourth_percent": 0, "nitrogen": 91}, "nominal_atomic_percent": {"N": 52.4, "O": 5.18, "Si": 40.3, "Y": 2.12}, "method": "One cell of this glass, which learned potentials quenched from the melt and DFT then relaxed. One cell's values scatter about the glass's. Springs kept the hot anions from pairing. So fast a quench leaves more disorder than a real glass has, and the composition may really crystallise or unmix. VASP then calculated the cells in r²SCAN+rVV10 at one k-point, without spin. A cell counts as relaxed if no force is over 0.15 eV/Å. A learned potential proposes how the ions follow a strain or a field, and directions in which it slides are pinned. That can leave one cell's modulus a fifth too high. The moduli are Voigt's averages, an upper bound. Neighbours are counted within 1.32 times the cation's usual distance to its three nearest anions, and their means are over the cations. The mean bond length averages each kind of bond's median. The formation energy is from the elements' crystals and molecules, whose runs had their own cutoff and k-meshes, with no correction. The electrons' responses are plain r²SCAN's. The spectrum is of independent electrons on a finer mesh, with the empty bands raised by HSE06's shift. Tauc's line is fitted where α is 30,000 to 200,000 per cm, and no gap is given where it ends well below the cells' lowest transitions. The index is at 633 nm, from ε∞ in a finite field, with that spectrum's dispersion.", "check_against_measurements": {"summary": "Against measurements on dense films and bulk glasses of oxides and oxynitrides, this method's mean error, and its root-mean-square error in a change, were: density 1% low and 5% (45 cases); Young's modulus 18% low and 21% (29 cases); index 1% high and 3% (34 cases); dielectric constant κ 3% low and 37% (76 cases); Tauc gap 13% low and 23% (31 cases, and 1 with no value). Over amorphous materials of all sorts, they were 1% high and 2% for 50 bond lengths, and 1% high and 13% for 53 coordination numbers. No formation energy or thermal conductivity was compared.", "properties": {"density": {"bar": "met", "least_change_taken_as_resolved": "12%"}, "Young's modulus": {"bar": "missed, with an error in a change of 21% (23% among films), against a bar of 11% and 64% for predicting no change", "least_change_taken_as_resolved": "26%"}, "refractive index": {"bar": "missed, with an error in a change of 4.1% among films, against a bar of 3.5% and 19% for predicting no change", "least_change_taken_as_resolved": "7%"}, "dielectric constant κ": {"bar": "missed, with an error in a change of 37% (45% among films), against a bar of 15% and 90% for predicting no change", "least_change_taken_as_resolved": "45%"}, "Tauc gap": {"bar": "missed, with an error in a change of 23%, against a bar of 9% and 39% for predicting no change", "least_change_taken_as_resolved": "26%"}, "mean bond length": {"bar": "missed, with an error in a change of 2.7% among films, against a bar of 2% and 22% for predicting no change", "least_change_taken_as_resolved": "4%"}, "mean coordination number": {"bar": "missed, with an error in a change of 13% (15% among films), against a bar of 10% and 69% for predicting no change", "least_change_taken_as_resolved": "17%"}}}, "atoms_in_the_cell": {"N": 50, "O": 6, "Si": 39, "Y": 2}, "density_g_per_cm3": 3.114, "youngs_modulus_gpa": 232.409, "mean_coordination": 4.244, "mean_bond_length_angstrom": 1.818, "formation_energy_ev_per_atom": -1.266, "bulk_modulus_gpa": 146.247, "shear_modulus_gpa": 94.082, "failures": [], "structure_from_the_learned_potential": {"cubic_cell_side_angstrom": 10.34, "positions_angstrom": {"N": [[2.744, 6.362, 2.061], [9.828, 6.652, 2.862], [0.229, 5.409, 0.528], [0.515, 7.654, 8.95], [2.039, 9.746, 7.931], [5.845, 5.537, 1.595], [2.967, 1.574, 1.528], [1.429, 0.045, 5.702], [1.929, 4.854, 5.393], [7.37, 10.124, 6.266], [8.037, 4.135, 0.086], [0.009, 3.122, 9.439], [3.585, 6.551, 7.313], [4.207, 8.979, 5.91], [1.612, 0.073, 0.034], [3.605, 4.113, 2.852], [9.975, 3.097, 1.982], [9.29, 5.803, 8.526], [9.57, 4.488, 4.936], [5.161, 7.818, 9.033], [7.854, 2.938, 7.607], [7.916, 8.356, 8.428], [9.529, 0.82, 8.031], [0.6, 2.884, 7.103], [7.603, 6.385, 4.265], [9.201, 8.875, 4.401], [9.814, 9.09, 7.026], [6.579, 0.644, 1.542], [2.899, 2.674, 9.184], [0.732, 0.558, 2.946], [1.582, 7.678, 5.927], [5.433, 3.396, 7.993], [5.448, 2.853, 0.284], [7.525, 8.266, 2.398], [5.427, 8.43, 1.256], [4.403, 6.207, 4.685], [6.704, 5.748, 8.609], [3.964, 5.187, 10.02], [0.632, 2.481, 4.416], [6.306, 9.872, 4.064], [2.967, 7.99, 10.092], [9.397, 6.826, 6.3], [4.427, 0.256, 10.01], [6.801, 0.729, 8.822], [1.614, 5.184, 8.204], [5.302, 1.268, 6.324], [8.359, 1.254, 3.708], [3.191, 1.589, 4.241], [8.159, 6.813, 0.502], [5.425, 2.212, 3.57]], "O": [[0.658, 8.039, 1.086], [2.661, 9.184, 2.207], [6.121, 7.41, 6.553], [7.219, 3.302, 2.35], [7.109, 4.889, 6.116], [4.413, 3.722, 5.412]], "Si": [[6.821, 4.344, 7.621], [9.46, 2.513, 8.055], [6.618, 3.97, 0.988], [8.196, 9.982, 7.786], [0.478, 5.95, 9.221], [4.558, 8.892, 10.197], [0.54, 0.055, 7.235], [1.581, 1.086, 4.401], [4.59, 7.233, 6.007], [2.515, 9.156, 6.333], [9.397, 7.53, 7.906], [1.613, 8.939, 9.374], [9.704, 3.795, 0.517], [1.448, 3.453, 8.51], [8.006, 10.111, 4.635], [4.576, 2.123, 5.083], [8.521, 5.646, 5.473], [2.023, 6.099, 6.685], [6.354, 1.903, 7.64], [4.411, 3.602, 9.369], [3.966, 5.361, 1.538], [1.848, 0.217, 1.756], [6.703, 7.172, 1.367], [6.534, 7.418, 8.132], [8.068, 5.638, 9.617], [9.799, 6.855, 1.221], [3.463, 4.824, 4.583], [3.855, 6.66, 9.037], [10.192, 8.175, 5.644], [6.906, 1.741, 2.863], [5.67, 9.995, 5.699], [2.956, 1.198, 10.157], [0.5, 3.674, 5.599], [5.957, 1.086, 10.306], [8.546, 7.533, 3.518], [2.256, 7.794, 1.451], [6.327, 9.453, 2.365], [9.93, 1.896, 3.141], [3.807, 2.345, 2.777]], "Y": [[0.735, 4.874, 3.019], [6.185, 4.826, 3.992]]}}, "structure_relaxed_by_dft": {"cubic_cell_side_angstrom": 10.333, "positions_angstrom": {"N": [[2.739, 6.357, 2.066], [9.844, 6.659, 2.864], [0.219, 5.399, 0.535], [0.517, 7.64, 8.945], [2.036, 9.72, 7.942], [5.838, 5.537, 1.587], [2.977, 1.565, 1.528], [1.438, 0.074, 5.722], [1.902, 4.868, 5.385], [7.369, 10.121, 6.257], [8.029, 4.126, 0.079], [0.009, 3.118, 9.429], [3.574, 6.56, 7.306], [4.206, 8.982, 5.907], [1.61, 0.07, 0.044], [3.597, 4.116, 2.851], [9.977, 3.092, 1.975], [9.287, 5.797, 8.518], [9.528, 4.447, 4.914], [5.155, 7.812, 9.029], [7.852, 2.941, 7.591], [7.911, 8.347, 8.417], [9.526, 0.819, 8.021], [0.591, 2.895, 7.091], [7.6, 6.378, 4.236], [9.205, 8.872, 4.401], [9.805, 9.078, 7.024], [6.57, 0.657, 1.553], [2.893, 2.669, 9.173], [0.73, 0.557, 2.95], [1.581, 7.69, 5.921], [5.43, 3.392, 7.996], [5.433, 2.859, 0.294], [7.532, 8.27, 2.389], [5.429, 8.433, 1.257], [4.397, 6.2, 4.689], [6.702, 5.744, 8.6], [3.955, 5.186, 10.014], [0.652, 2.49, 4.403], [6.305, 9.865, 4.062], [2.969, 7.985, 10.098], [9.394, 6.803, 6.286], [4.425, 0.254, 10.0], [6.806, 0.741, 8.831], [1.622, 5.176, 8.2], [5.296, 1.261, 6.333], [8.36, 1.256, 3.708], [3.202, 1.557, 4.226], [8.159, 6.802, 0.507], [5.432, 2.229, 3.592]], "O": [[0.664, 8.041, 1.067], [2.663, 9.178, 2.224], [6.112, 7.41, 6.551], [7.22, 3.309, 2.35], [7.091, 4.889, 6.101], [4.36, 3.708, 5.429]], "Si": [[6.812, 4.341, 7.608], [9.455, 2.512, 8.043], [6.61, 3.974, 0.986], [8.214, 9.959, 7.761], [0.48, 5.934, 9.219], [4.556, 8.888, 10.192], [0.548, 0.046, 7.246], [1.588, 1.087, 4.398], [4.58, 7.237, 6.0], [2.518, 9.16, 6.337], [9.392, 7.514, 7.898], [1.605, 8.924, 9.392], [9.694, 3.785, 0.512], [1.445, 3.447, 8.499], [8.008, 10.105, 4.63], [4.563, 2.113, 5.095], [8.511, 5.63, 5.448], [2.011, 6.107, 6.678], [6.357, 1.899, 7.64], [4.403, 3.601, 9.364], [3.962, 5.359, 1.531], [1.847, 0.216, 1.764], [6.7, 7.167, 1.368], [6.526, 7.413, 8.13], [8.063, 5.63, 9.609], [9.795, 6.855, 1.222], [3.443, 4.825, 4.586], [3.848, 6.656, 9.028], [10.189, 8.161, 5.639], [6.909, 1.754, 2.873], [5.674, 9.99, 5.697], [2.956, 1.194, 10.148], [0.488, 3.677, 5.586], [5.954, 1.095, 10.306], [8.551, 7.537, 3.508], [2.262, 7.793, 1.46], [6.332, 9.454, 2.359], [9.929, 1.899, 3.142], [3.814, 2.345, 2.776]], "Y": [[0.76, 4.867, 2.999], [6.165, 4.821, 3.991]]}}, "run_times": ["melt and quench on the learned potential PET-MAD-S 1.6 (with VASP's single points, to correct its pressure), 6 runs (97 to 99 atoms): 3,987 to 5,673 s each on 4 vCPUs (AMD EPYC).", "r²SCAN+rVV10 relaxation in VASP, 6 runs (97 to 99 atoms): 184 to 588 s each on 16 vCPUs (AMD EPYC, Intel Xeon).", "r²SCAN response to a field in VASP, 3 runs (99 atoms): 752 to 1,134 s each on 16 vCPUs (AMD EPYC).", "r²SCAN+rVV10 force constants in VASP, 3 runs (99 atoms): 389 to 686 s each on 16 vCPUs (AMD EPYC, Intel Xeon).", "r²SCAN+rVV10 elastic constants in VASP, 6 runs (97 to 99 atoms): 439 to 891 s each on 16 vCPUs (AMD EPYC, Intel Xeon).", "HSE06 levels in VASP, 4 runs (99 atoms): 63 to 328 s each on 16 vCPUs (AMD EPYC).", "r²SCAN optical spectrum in VASP, 4 runs (99 atoms): 218 to 832 s each on 16 vCPUs (AMD EPYC, Intel Xeon).", "r²SCAN response to a field in VASP, with no result: 114 s on 16 vCPUs (AMD EPYC)."]}